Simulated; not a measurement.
{"material": "PtSTe on Mo₀.₇₅W₀.₂₅Se₂", "family": "stacked monolayers of transition-metal dichalcogenides", "design": {"first": "Mo0.75W0.25Se2", "second": "PtSTe"}, "what": "The band offsets of one monolayer on another. The barrier for an electron is the second sheet's conduction edge less the first's, and for a hole the first's valence edge less the second's. Where a sheet's two faces are of different elements, the one named last faces the other sheet. A polar sheet's free structure may be given either way up. No sheet's stability was tested. Structures are Cartesian, in Å.", "method": "Each free sheet is relaxed in r²SCAN+rVV10 within its structure type, after a rough relaxation in PBEsol. Its band edges against the vacuum are HSE06's, with r²SCAN's shift by spin–orbit coupling. A slightly strained common cell, relaxed in r²SCAN+rVV10, adds the dipole that joining makes. It stands for a twisted or incommensurate stack, on which the spacing and binding depend. The sheets' mixing of states and screening of each other are left out, as are excitons, and an alloy is one ordered cell. All is in VASP, without spin polarisation.", "check_against_measurements": {"summary": "Five measured barriers for electrons, all between dichalcogenides of Mo, W or Pt, were missed by 0.07 eV on average, and the difference between two that share a sheet by 0.13 eV, against 0.29 for predicting no change. Three are differences of excitons' energies that neglect their binding, so are probably too small (Baranowski 2017, Catanzaro 2023, Zhao 2024), one is converted from a valence offset (Li 2021, with Goryca 2019's gaps), and the only one from tunnelling spectra was missed by 0.26 eV (Zhang 2025). No polar sheet, no sheet of Zr, Hf or Pd, and no gap or binding energy was checked.", "properties": {"barrier for electrons": {"bar": "missed, with only five measured junctions and four independent changes, where it asks for six of each (their error in a change was 0.13 eV, against 0.29 for predicting none)", "least_change_taken_as_resolved": "0.3 eV"}}, "failed": {"barrier for holes": "an error in a change of 1.12 eV, against a bar of 0.35 and 1.07 for predicting no change, mostly through three doubtful measurements among nine"}}, "caution": "Some of these results are doubtful; see the notes after them.", "first": {"name": "Mo0.75W0.25Se2", "formula": "Mo3WSe8", "structure_type": "trigonal prisms, with the metals ordered in a 2×2 cell", "edges_against_the_facing_vacuum_eV": {"r2SCAN": {"valence": -5.492, "conduction": -3.923}, "HSE06": {"valence": -5.688, "conduction": -3.773}, "HSE06_with_spin_orbit_shift": {"valence": -5.556, "conduction": -3.78}}, "edges_in_this_cell's_zone": ["K", "K"], "gap_eV": 1.776, "least_direct_gap_eV": 1.776, "vacuum_rise_from_far_to_facing_side_eV": -0.0, "before_relaxing": {"symbols": ["Se", "Mo", "Se", "Se", "Mo", "Se", "Se", "Mo", "Se", "Se", "W", "Se"], "cell": [[6.7072, 0.0, 0.0], [-3.3536, 5.808606, 0.0], [0.0, 0.0, 17.349461]], "positions": [[-0.0, 1.936202, 7.0], [0.0, 0.0, 8.674731], [-0.0, 1.936202, 10.349461], [-1.6768, 4.840505, 7.0], [-1.6768, 2.904303, 8.674731], [-1.6768, 4.840505, 10.349461], [3.3536, 1.936202, 7.0], [3.3536, 0.0, 8.674731], [3.3536, 1.936202, 10.349461], [1.6768, 4.840505, 7.0], [1.6768, 2.904303, 8.674731], [1.6768, 4.840505, 10.349461]]}, "relaxed": {"symbols": ["Se", "Mo", "Se", "Se", "Mo", "Se", "Se", "Mo", "Se", "Se", "W", "Se"], "cell": [[6.615529, 0.0, 0.0], [-3.307764, 5.729216, 0.0], [0.0, 0.0, 17.323961]], "positions": [[0.001049, 1.910344, 7.00189], [-3.303195, 5.726578, 8.661981], [0.001049, 1.910344, 10.322072], [-1.653882, 4.774347, 7.0], [-1.653882, 2.869885, 8.661981], [-1.653882, 4.774347, 10.323961], [3.306716, 1.910344, 7.00189], [-0.00457, 5.726578, 8.661981], [3.306716, 1.910344, 10.322072], [1.653882, 4.773136, 7.00189], [1.653882, 2.864608, 8.661981], [1.653882, 4.773136, 10.322072]]}}, "second": {"name": "PtSTe", "formula": "PtTeS", "structure_type": "octahedra, like CdI₂", "edges_against_the_facing_vacuum_eV": {"r2SCAN": {"valence": -4.989, "conduction": -3.911}, "HSE06": {"valence": -5.158, "conduction": -3.717}, "HSE06_with_spin_orbit_shift": {"valence": -4.976, "conduction": -3.746}}, "edges_in_this_cell's_zone": ["Γ", "K"], "gap_eV": 1.23, "least_direct_gap_eV": 1.786, "vacuum_rise_from_far_to_facing_side_eV": -1.621, "before_relaxing": {"symbols": ["S", "Pt", "Te"], "cell": [[3.4463, 0.0, 0.0], [-1.72315, 2.984583, 0.0], [0.0, 0.0, 17.243592]], "positions": [[-0.0, 1.989722, 7.0], [0.0, 0.0, 8.359818], [1.72315, 0.994861, 10.243592]]}, "relaxed": {"symbols": ["S", "Pt", "Te"], "cell": [[3.755893, 0.0, 0.0], [-1.877947, 3.252699, 0.0], [0.0, 0.0, 16.6527]], "positions": [[-0.0, 2.168466, 7.0], [-0.0, 0.0, 8.208981], [1.877947, 1.084233, 9.6527]]}}, "alignment": "type I, with both carriers lowest in PtSTe", "barriers_from_first_into_second_eV": {"electron": -0.061, "hole": -0.485}, "stack": {"principal_strains": [[0.0118, 0.0118], [-0.0114, -0.0114]], "spacing_A": 3.689, "rigid_binding_meV_per_A2": 16.02, "rise_of_second_sheet_by_the_dipole_eV": -0.095, "before_relaxing": {"symbols": ["Se", "Mo", "Se", "Se", "Mo", "Se", "Se", "Mo", "Se", "Se", "W", "Se", "Se", "Mo", "Se", "Se", "Mo", "Se", "Se", "Mo", "Se", "Se", "W", "Se", "Se", "Mo", "Se", "Se", "Mo", "Se", "Se", "Mo", "Se", "Se", "W", "Se", "Se", "Mo", "Se", "Se", "Mo", "Se", "Se", "Mo", "Se", "Se", "W", "Se", "S", "Pt", "Te", "S", "Pt", "Te", "S", "Pt", "Te", "S", "Pt", "Te", "S", "Pt", "Te", "S", "Pt", "Te", "S", "Pt", "Te", "S", "Pt", "Te", "S", "Pt", "Te", "S", "Pt", "Te", "S", "Pt", "Te", "S", "Pt", "Te", "S", "Pt", "Te"], "cell": [[13.387464, 0.0, 0.0], [-6.693731, 11.593885, 0.0], [0.0, 0.0, 23.405661]], "positions": [[0.001061, 1.932927, 7.00189], [-3.342243, 5.794273, 8.661981], [0.001061, 1.932927, 10.322072], [-1.673433, 4.830786, 7.0], [-1.673433, 2.903811, 8.661981], [-1.673433, 4.830786, 10.323961], [3.345805, 1.932927, 7.00189], [-0.004624, 5.794273, 8.661981], [3.345805, 1.932927, 10.322072], [1.673433, 4.82956, 7.00189], [1.673433, 2.898471, 8.661981], [1.673433, 4.82956, 10.322072], [-3.345804, 7.729869, 7.00189], [-6.689108, 11.591216, 8.661981], [-3.345804, 7.729869, 10.322072], [-5.020298, 10.627728, 7.0], [-5.020298, 8.700753, 8.661981], [-5.020298, 10.627728, 10.323961], [-0.00106, 7.729869, 7.00189], [-3.35149, 11.591216, 8.661981], [-0.00106, 7.729869, 10.322072], [-1.673433, 10.626503, 7.00189], [-1.673433, 8.695414, 8.661981], [-1.673433, 10.626503, 10.322072], [6.694794, 1.932927, 7.00189], [3.35149, 5.794273, 8.661981], [6.694794, 1.932927, 10.322072], [5.020299, 4.830786, 7.0], [5.020299, 2.903811, 8.661981], [5.020299, 4.830786, 10.323961], [10.039537, 1.932927, 7.00189], [6.689108, 5.794273, 8.661981], [10.039537, 1.932927, 10.322072], [8.367165, 4.82956, 7.00189], [8.367165, 2.898471, 8.661981], [8.367165, 4.82956, 10.322072], [3.347928, 7.729869, 7.00189], [0.004624, 11.591216, 8.661981], [3.347928, 7.729869, 10.322072], [1.673434, 10.627728, 7.0], [1.673434, 8.700753, 8.661981], [1.673434, 10.627728, 10.323961], [6.692672, 7.729869, 7.00189], [3.342243, 11.591216, 8.661981], [6.692672, 7.729869, 10.322072], [5.020299, 10.626503, 7.00189], [5.020299, 8.695414, 8.661981], [5.020299, 10.626503, 10.322072], [9.578244, 1.359117, 16.405661], [11.122952, 2.845512, 15.19668], [9.063342, 3.440071, 13.752961], [7.003732, 4.034629, 16.405661], [8.54844, 5.521024, 15.19668], [6.48883, 6.115582, 13.752961], [5.973927, 0.467279, 16.405661], [7.518635, 1.953675, 15.19668], [5.459024, 2.548233, 13.752961], [4.42922, 6.71014, 16.405661], [5.973928, 8.196536, 15.19668], [3.914318, 8.791094, 13.752961], [3.399415, 3.142791, 16.405661], [4.944123, 4.629187, 15.19668], [2.884512, 5.223745, 13.752961], [-4.324122, 11.169327, 16.405661], [3.914317, 1.061837, 15.19668], [1.854707, 1.656396, 13.752961], [1.854708, 9.385652, 16.405661], [3.399416, 10.872048, 15.19668], [1.339805, 11.466606, 13.752961], [0.824903, 5.818303, 16.405661], [2.36961, 7.304698, 15.19668], [0.31, 7.899257, 13.752961], [-0.204903, 2.250954, 16.405661], [1.339805, 3.737349, 15.19668], [-0.719805, 4.331908, 13.752961], [5.459025, 10.27749, 16.405661], [0.31, 0.17, 15.19668], [11.637854, 0.764559, 13.752961], [-1.749609, 8.493815, 16.405661], [-0.204902, 9.98021, 15.19668], [-2.264512, 10.574769, 13.752961], [10.60805, 4.926466, 16.405661], [-1.234707, 6.412861, 15.19668], [-3.294317, 7.00742, 13.752961], [8.033538, 7.601978, 16.405661], [-3.809219, 9.088373, 15.19668], [7.518635, 9.682932, 13.752961]]}, "relaxed": {"symbols": ["Se", "Mo", "Se", "Se", "Mo", "Se", "Se", "Mo", "Se", "Se", "W", "Se", "Se", "Mo", "Se", "Se", "Mo", "Se", "Se", "Mo", "Se", "Se", "W", "Se", "Se", "Mo", "Se", "Se", "Mo", "Se", "Se", "Mo", "Se", "Se", "W", "Se", "Se", "Mo", "Se", "Se", "Mo", "Se", "Se", "Mo", "Se", "Se", "W", "Se", "S", "Pt", "Te", "S", "Pt", "Te", "S", "Pt", "Te", "S", "Pt", "Te", "S", "Pt", "Te", "S", "Pt", "Te", "S", "Pt", "Te", "S", "Pt", "Te", "S", "Pt", "Te", "S", "Pt", "Te", "S", "Pt", "Te", "S", "Pt", "Te", "S", "Pt", "Te"], "cell": [[13.387464, 0.0, 0.0], [-6.693731, 11.593885, 0.0], [0.0, 0.0, 23.690735]], "positions": [[0.001949, 1.933641, 7.006662], [-3.343446, 5.795868, 8.650214], [0.001559, 1.933967, 10.303306], [-1.674218, 4.829604, 7.001734], [-1.674096, 2.904791, 8.653838], [-1.678588, 4.834665, 10.299425], [3.345344, 1.934215, 7.005531], [-0.007313, 5.791985, 8.648259], [3.349306, 1.93327, 10.300989], [1.673332, 4.826602, 7.005233], [1.673726, 2.896904, 8.653968], [1.669677, 4.827034, 10.299773], [-3.346522, 7.731338, 7.002689], [-6.688416, 11.59124, 8.654246], [-3.345722, 7.73645, 10.291962], [-5.020409, 10.628697, 7.00259], [-5.021925, 8.704201, 8.650967], [-5.016744, 10.630784, 10.302013], [-0.001853, 7.729346, 7.0], [-3.350646, 11.592007, 8.650652], [-0.004916, 7.728408, 10.28627], [-1.673331, 10.626509, 7.002121], [-1.673603, 8.696348, 8.644979], [-1.667202, 10.626059, 10.290226], [6.696887, 1.934943, 7.005736], [3.351337, 5.791221, 8.652967], [6.699911, 1.931746, 10.301674], [5.020937, 4.830209, 7.004576], [5.022178, 2.904425, 8.654284], [5.019862, 4.829657, 10.30893], [10.038789, 1.933619, 7.00599], [6.687199, 5.794825, 8.65485], [10.038019, 1.933531, 10.301876], [8.36586, 4.828505, 7.006217], [8.368456, 2.899767, 8.653952], [8.365909, 4.832853, 10.303234], [3.349751, 7.729439, 7.004969], [0.00865, 11.59092, 8.648491], [3.345255, 7.724634, 10.298945], [1.675486, 10.627447, 7.000926], [1.673583, 8.699351, 8.64766], [1.674866, 10.62222, 10.297021], [6.690703, 7.730498, 7.005788], [3.342699, 11.59035, 8.652968], [6.690538, 7.732253, 10.302308], [5.020451, 10.624896, 7.006468], [5.019111, 8.694595, 8.653694], [5.020262, 10.623291, 10.30286], [9.577516, 1.361515, 16.68797], [11.122502, 2.845452, 15.459858], [9.062083, 3.439822, 13.98473], [7.003155, 4.034564, 16.690735], [8.547097, 5.518516, 15.462329], [6.488778, 6.113025, 13.984132], [5.972561, 0.468914, 16.689786], [7.517469, 1.954929, 15.462107], [5.456543, 2.551171, 13.985262], [4.429937, 6.709252, 16.689646], [5.974428, 8.195375, 15.461624], [3.91638, 8.793533, 13.987133], [3.400923, 3.142665, 16.68863], [4.944738, 4.62941, 15.462611], [2.890052, 5.225451, 13.986458], [-4.324592, 11.168955, 16.688953], [3.91371, 1.063284, 15.461711], [1.854892, 1.656415, 13.985415], [1.855687, 9.386524, 16.688657], [3.399848, 10.873198, 15.460393], [1.336363, 11.472017, 13.990562], [0.825834, 5.818204, 16.688718], [2.372066, 7.305526, 15.462956], [0.313108, 7.900882, 13.996471], [-0.203626, 2.250518, 16.688019], [1.340825, 3.738186, 15.460584], [-0.71532, 4.330743, 13.988527], [5.458469, 10.277611, 16.687485], [0.309815, 0.17037, 15.459103], [11.637402, 0.765771, 13.985093], [-1.750247, 8.493306, 16.68983], [-0.205387, 9.981657, 15.464562], [-2.269464, 10.573893, 13.99375], [-2.779762, 4.926493, 16.689697], [-1.23417, 6.411478, 15.464132], [-3.2944, 7.001449, 13.992586], [8.032018, 7.598789, 16.690172], [-3.810339, 9.086782, 15.46345], [7.516182, 9.678582, 13.987407]]}}, "notes_on_the_results": {"warnings": ["One barrier is too near zero for this method to settle the type of alignment."]}, "run_times": ["r²SCAN+rVV10 relaxation of a free sheet in VASP, on 5×5 k-points (12 atoms): 1,054 s on 16 vCPUs (AMD EPYC).", "r²SCAN and HSE06 bands of a free sheet in VASP, on 6×6 k-points (12 atoms): 244 s on 60 vCPUs (AMD EPYC).", "r²SCAN bands of a free sheet with spin–orbit coupling in VASP, on 6×6 k-points (12 atoms): 216 s on 60 vCPUs (AMD EPYC).", "r²SCAN+rVV10 relaxation of a free sheet in VASP, on 8×8 k-points (3 atoms): 341 s on 16 vCPUs (Intel Xeon).", "r²SCAN and HSE06 bands of a free sheet in VASP, on 12×12 k-points (3 atoms): 122 s on 16 vCPUs (AMD EPYC).", "r²SCAN bands of a free sheet with spin–orbit coupling in VASP, on 24×24 k-points (3 atoms): 206 s on 16 vCPUs (Intel Xeon).", "r²SCAN+rVV10 search for the stack's spacing in VASP, on 2×2 k-points (87 atoms): 1,107 s on 60 vCPUs (Intel Xeon).", "r²SCAN+rVV10 relaxation of the stack in VASP, on 2×2 k-points (87 atoms): 1,826 s on 60 vCPUs (AMD EPYC).", "r²SCAN+rVV10 energy and dipole of the stack in VASP, on 2×2 k-points (87 atoms): 696 s on 60 vCPUs (Intel Xeon).", "r²SCAN+rVV10 energy and dipole of the stack's lower sheet in VASP, on 2×2 k-points (48 atoms): 548 s on 60 vCPUs (AMD EPYC).", "r²SCAN+rVV10 energy and dipole of the stack's upper sheet in VASP, on 2×2 k-points (39 atoms): 401 s on 60 vCPUs (AMD EPYC)."]}